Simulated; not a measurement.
{"formula": "Fe3Cm(BO3)4", "space_group": "R32", "property": "relaxed structure and formation energy", "method": {"name": "r²SCAN+U (U = 2.5 eV on Fe)", "program": "dft", "known_error": "On oxides and halides with a U in our tests, it missed measured formation enthalpies by 0.03 eV per atom and volumes by 1% on average."}, "notes": ["DFT took every step of the relaxation. No distortion of lower symmetry was looked for, except any that an order of spins or orbitals brings, so the crystal may be unstable against one.", "The values with spin–orbit coupling rest on a further run, with no atom moved and the spins started along c. All the others leave it out. With Pa to Cm we haven't tested the coupling's effect on the formation energy against measurement, and it can differ much between functionals and between programs.", "The hull is built from a list of measured and predicted phases of these elements, in the same method. Most of those were relaxed by a learned potential and then loosely by DFT, which in a few left the potential's cell as it was.", "The energies of the metals with a U, and of O₂, F₂ and Cl₂, each have a shift that is fitted to measured formation enthalpies.", "The density takes Cm's mass number as 247.", "A label such as B1 counts that element's sites, in the structure's order.", "Nearly all the compounds of Cm from which the hull is built are copies of like elements' compounds, so a missing competing phase is likelier than usual.", "Curium has no stable isotope, so this crystal is radioactive.", "Its gap is called direct or indirect in the zone of the magnetic cell, which is twice as large as the crystal's primitive cell and folds its bands.", "In our tests on oxides, the gap in r²SCAN with a U missed measured ones by 0.5 eV on average, and was about as often too wide as too narrow.", "With spin–orbit coupling a gap in r²SCAN+U is usually too narrow, so it needn't be nearer the real one than the gap without.", "r²SCAN+U can choose the wrong magnetic order, or give one to a crystal that really has none."], "caution": "Some of these results are doubtful; see the notes after them.", "values": {"formation_energy_eV_per_atom": -2.465, "energy_above_hull_meV_per_atom": 12, "band_gap_eV": 2.65, "gap_is_direct": true, "least_direct_gap_eV": 2.65, "density_g_per_cm3": 5.31, "volume_Å3_per_atom": 10.16, "magnetic_order": "antiferromagnetic", "kind_of_order_is_decided_in_this_method": true, "net_moment_μB_per_formula_unit": 0.0, "formation_energy_with_spin_orbit_eV_per_atom": -2.46, "band_gap_with_spin_orbit_eV": 2.46, "dimensions_of_bonding": 3, "is_polar": false, "nearest_neighbours_Å": {"B–O": 1.37, "Fe–O": 1.97, "Cm–O": 2.4}, "neighbours": {"Fe": "6 O (2 at 1.97, 2 at 2.04 and 2 at 2.06 Å) [FeO₆ octahedron, angles 77 to 100°]", "Cm": "6 O at 2.40 Å [distorted CmO₆ trigonal prism; 6 more O at 3.17 Å]", "B1 and B2": "3 O at 1.37 to 1.38 Å", "O1 and O2": "1 B at 1.38 Å and 2 Fe at 2.04 to 2.06 Å", "O3": "1 B at 1.37 Å, 1 Fe at 1.97 Å (B–O–Fe 133°) and 1 Cm at 2.40 Å"}, "shortest_distances_of_other_pairs_Å": {"Fe–Fe": 3.21, "Fe–Cm": 3.79}, "lowest_mixture_of_other_formulas": [{"formula": "CmB3O6", "space_group": "Pnma", "share_of_atoms": 0.5, "formation_energy_eV_per_atom": -3.004, "structure_is_by_analogy": true}, {"formula": "Fe2O3", "space_group": "R-3c", "share_of_atoms": 0.25, "formation_energy_eV_per_atom": -1.703, "structure_is_from": "the Materials Project"}, {"formula": "FeBO3", "space_group": "R-3c", "share_of_atoms": 0.25, "formation_energy_eV_per_atom": -2.195, "structure_is_from": "the Materials Project"}], "energy_above_that_mixture_meV_per_atom": 12}, "structure": {"cell": {"a": 9.607, "c": 7.625}, "sites": [["Fe", "9d", 0.5493, 0, 0], ["Cm", "3a", 0, 0, 0], ["B", "3b", 0, 0, 0.5], ["B", "9e", 0.448, 0, 0.5], ["O", "9e", 0.5913, 0, 0.5], ["O", "9e", 0.8564, 0, 0.5], ["O", "18f", 0.0244, 0.2131, 0.1844]], "relaxed_in": "r²SCAN+U (U = 2.5 eV on Fe)", "before_relaxation": {"source": "a guess, made by putting other elements into another crystal's structure, with its cell estimated from like compounds, by learned potentials and a fit to DFT's volumes", "space_group": "R32", "cell": {"a": 9.503, "c": 7.602}, "sites": [["Fe", "9d", 0.554, 0, 0], ["Cm", "3a", 0, 0, 0], ["B", "3b", 0, 0, 0.5], ["B", "9e", 0.4444, 0, 0.5], ["O", "9e", 0.589, 0, 0.5], ["O", "9e", 0.8552, 0, 0.5], ["O", "18f", 0.0285, 0.2165, 0.1864]]}}, "notes_on_the_results": {"notes": ["Through its 6 O, Fe shares edges with 2 Fe, and corners with 2 Cm and 6 B. Through its 6 O, Cm shares corners with 6 Fe and 6 B. Through its 3 O, B1 shares corners with 6 Fe. Through its 3 O, B2 shares corners with 4 Fe and 2 Cm.", "The formation energy is relative to Fe's fitted energy, antiferromagnetic distorted double hcp Cm, α-rhombohedral B and O₂'s fitted energy.", "Another structure of this formula, one built by analogy with a form of GdFe₃B₄O₁₂, in space group P3_121, is level with the crystal, and has nearly the same volume.", "The relaxed crystal is itself among the listed phases, one built by analogy with a form of CeFe₃B₄O₁₂.", "Occupations of the d shells' natural orbitals, out of 1 for each spin, with U = 2.5 eV on Fe: Fe, majority 1.00 × 3, 0.99 × 2 and minority 0.24 × 2, 0.08 × 2, 0.06.", "Its band edges weren't searched for again with spin–orbit coupling, so its gap with that may be too wide."]}, "run_times": {"relaxation_and_ground_state": ["r²SCAN+U single point, 10 runs (spin-polarised): from 25 s (20 atoms, 28 k-points, light settings) to 74 s (20 atoms, 54 k-points) on 4 vCPUs, summing to 7.1 min.", "r²SCAN+U single point, 5 runs (spin-polarised): from 12 s (40 atoms, 16 k-points, light settings) to 79 s (40 atoms, 108 k-points) on 16 vCPUs, summing to 3.0 min.", "r²SCAN+U relaxation, 3 runs (spin-polarised): from 42 s (40 atoms, 3×3×3 k-mesh, 6 steps) to 3.5 min (20 atoms, 6×6×6 k-mesh, 7 steps) on 16 vCPUs, summing to 5.7 min.", "r²SCAN+U search for the lowest filling of the orbitals (20 atoms, 3×3×3 k-mesh, spin-polarised, light settings): 69 s on 4 vCPUs (Intel Xeon).", "r²SCAN+U single point with band energies, 4 runs (40 atoms, spin-polarised): from 37 s (3×3×3 k-mesh, bands at 10 k-points) to 1.9 min (108 k-points, bands at 43 k-points) on 16 vCPUs, summing to 4.0 min.", "r²SCAN+U+SOC single point with band energies (40 atoms, 3×3×3 k-mesh, bands at 10 k-points): 2.1 min on 16 vCPUs (AMD EPYC).", "Together these used 4.5 vCPU-hours."]}}